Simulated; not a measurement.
{"formula": "AcSF", "space_group": "P4/nmm", "property": "point defect", "of": {"defect": "S on F's site"}, "method": {"name": "DD-RSH-CAM supercell at one k-point, with the atoms held where r²SCAN left them after a search in PBEsol, and corrected for its size", "program": "VASP 6.6.1, with our DFT code for the band gap and the permittivities, and pydefect 0.10.1 for the correction", "known_error": "This sort of defect wasn't checked systematically, but donors' levels deeper than 0.1 eV were 0.4 eV from measured ones on average, and anion vacancies' 0.2 eV."}, "notes": ["Charges from +3 to −1 were calculated, in a supercell of 48 atoms whose images lie 11.0 Å apart. There, at one mean-value k-point, away from Γ, VASP relaxed 14 defect structures with PBEsol, and then, with r²SCAN, the best at each charge that the defect held. A relaxation stops, often at its first step in the second functional, once it is predicted to gain under 4 meV more in the first or 8 meV in the second, and that gain is counted. One that runs out of steps may have up to 50 meV left. The size correction (after Kumagai and Oba) uses a static permittivity of 15.4 to 15.9 by axis.", "Only the nearest neighbours are listed, so longer bonds may be left out.", "The remaining notes are on the crystal's structure and ground state.", "The gap in r²SCAN is typically 20 to 30% too narrow, by our tests."], "caution": "Some of these results are doubtful; see the notes after them.", "values": {"host_band_gap_eV": 3.58, "stable_charges": [3, 1, -1], "further_charges_may_be_stable": true, "transition_levels": [{"charges": "+3/+1", "above_valence_band_eV": 0.64, "below_conduction_band_eV": 2.93}, {"charges": "+1/-1", "above_valence_band_eV": 1.68, "below_conduction_band_eV": 1.9}]}, "structure": {"origin_choice": 2, "cell": {"a": 4.218, "c": 7.1}, "sites": [["Ac", "2c", 0.25, 0.25, 0.2299], ["S", "2c", 0.25, 0.25, 0.6566], ["F", "2a", 0.75, 0.25, 0]], "relaxed_in": "r²SCAN", "starting_structure": "a guess, made by putting other elements into another crystal's structure, and relaxing or resizing it with learned potentials"}, "ground_state": {"method": "r²SCAN", "program": "our DFT code", "energy_above_hull_meV_per_atom": 0, "magnetic_order": "none"}, "notes_on_the_results": {"notes": ["VASP then ran DD-RSH-CAM on five of the defect's structures and on the perfect cell, with the atoms held. Those are the states that were stable in r²SCAN or might become so, and the hybrid hasn't tested any other charge. The valence-band top is the perfect cell's highest level, moved by r²SCAN's step from its k-point to the true top, and the gap of 3.6 eV is DD-RSH-CAM's by our DFT code. These values leave out spin–orbit coupling, which narrows the ground state's gap by 0.07 eV. DD-RSH-CAM's share of exact exchange falls from 100% at short range to 22% at long range, which is the inverse of the crystal's electronic permittivity, and is half way between at 0.4 Å.", "As the Fermi level rises through the gap, the defect's charge goes from +3 to +1, then −1. (+3/+1) lies 0.64 eV above the valence-band top and 2.93 eV below the conduction-band bottom. It takes more than one electron at once, and there the charge +2 lies at most 0.64 eV higher (which is what a free hole adds to the charge of +1), so the size of any negative U isn't known. (+1/−1) lies 1.68 eV above the valence-band top and 1.90 eV below the conduction-band bottom. It takes more than one electron at once (negative U), and there the charge 0 lies 0.38 eV higher.", "Counting from the valence-band top, the study from r²SCAN's energies, in HSE06's gap of 2.9 eV, has (+3/+1) at 0.27 eV; (+1/−1) at 1.23 eV. That puts (+3/+1) 2.64 eV and (+1/−1) 1.69 eV below HSE06's conduction-band bottom.", "At a charge of −1, it has 4 Ac at 2.80 Å, 4 F at 3.10 Å and 4 S at 3.34 Å, where F had 4 Ac at 2.67 Å, 4 F at 2.98 Å and 4 S at 3.22 Å. At a charge of +1, it has 1 S at 2.10 Å, 2 Ac at 2.84 Å and 2 F at 2.84 Å, where F had 4 Ac at 2.67 Å, 4 F at 2.98 Å and 4 S at 3.22 Å (of which 2 Ac are now 2.88 to 3.57 Å away, 3 S are now 3.43 to 3.59 Å away and 2 F are now 3.54 Å away), and lies 0.8 Å off the site. At a charge of +3, it has 2 S at 2.09 Å, 2 Ac at 2.81 Å and 2 F at 3.16 Å, where F had 4 Ac at 2.67 Å, 4 F at 2.98 Å and 4 S at 3.22 Å (of which 2 Ac are now 3.49 to 3.53 Å away, 2 S are now 3.90 Å away and 2 F are now 3.24 Å away), and lies 1.0 Å off the site.", "In the study in r²SCAN, the last hole at a charge of +3 is bound hardly more deeply, if at all, than one that traps itself in the perfect crystal, which gains 0.34 eV with its self-interaction avoided. So it may belong or pass to the host, and that charge may not be stable. In our tests on seven alkali halides, DD-RSH-CAM's gap was within 0.45 eV of the measured one in five, and 0.8 and 1.3 eV too wide in the two fluorides. So this gap may be too wide, and levels may lie nearer one edge or both than is given."]}, "run_times": {"this_property": ["Our DFT code, r²SCAN DFPT permittivity and Born charges with their ground state (6 atoms, 128 k-points, 128-point k-mesh for the field's response in a reduced basis, 864-point k-mesh for the sum of the electric susceptibility): 3.6 min on 4 vCPUs (Intel Xeon).", "Our DFT code, RPA@r²SCAN dielectric matrix at one q-point with its ground state (6 atoms, 4 k-points, 1,134 empty bands, 150 eV screening cutoff): 17 s on 16 vCPUs (Intel Xeon).", "Our DFT code, DD-RSH-CAM single point (6 atoms, 64 k-points): 13 s on 16 vCPUs (AMD EPYC).", "Our DFT code, DD-RSH-CAM's screened stand-in single point with band energies (6 atoms, 64 k-points, bands at 1 k-point): 58 s on 16 vCPUs (Intel Xeon).", "Our DFT code, r²SCAN single point (6 atoms, 64 k-points): 4 s on 4 vCPUs (Intel Xeon).", "Our DFT code, HSE06 single point with band energies (6 atoms, 64 k-points, bands at 1 k-point): 24 s on 16 vCPUs (AMD EPYC).", "Our DFT code, r²SCAN single point with band energies (6 atoms, 144 k-points, bands at 4 k-points): 7 s on 4 vCPUs (Intel Xeon).", "Our DFT code, r²SCAN DFPT Γ-point phonons, permittivity and Born charges with their ground state (6 atoms, 128 k-points, 128-point k-mesh for the field's response in a reduced basis, 864-point k-mesh for the sum of the electric susceptibility): 65 s on 16 vCPUs (Intel Xeon).", "pydefect, finite-size charge corrections, 24 runs: 2 to 4 s each on 4 vCPUs, summing to 59 s.", "Its runs, timed or not, include those on the perfect crystal, and the semilocal search for the defect's structures."]}}